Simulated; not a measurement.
{"formula": "LiYF4", "space_group": "I4_1/a", "property": "the optical frequencies, with the atoms that move in each", "method": {"name": "lattice dynamics at Γ, starting from the crystal as relaxed in PBE", "program": "our DFT code", "run_in": "PBE", "as_run": ["Our DFT code calculated the vibrations at Γ by perturbation theory in PBE, for the relaxed crystal."], "in_general": "The harmonic frequencies at the zone centre of the primitive cell are calculated in the ground state's own method and magnetic order, for a metal or an insulator. They leave out the longitudinal shift, anharmonicity and the rest of the zone, so they can't show that a crystal is stable. Against 15 or more crystals' measurements, r²SCAN's and HSE06's highest frequency was typically 2 or 3% off, more if soft. Our DFT code gives the force constants, or VASP the forces on displaced atoms, from which our own scripts take them. The scripts impose the crystal's symmetry and the acoustic sum rule, and find the modes."}, "notes": ["Our DFT code calculated the vibrations at Γ by perturbation theory in PBE, for the relaxed crystal."], "values": {"lowest_optical_vibration_at_Γ_in_cm⁻¹": 142, "highest_vibration_at_Γ_without_the_longitudinal_shift_in_cm⁻¹": 429}, "structure": {"origin_choice": 2, "cell": {"a": 5.231, "c": 10.822}, "sites": [["Li", "4a", 0, 0.25, 0.125], ["Y", "4b", 0, 0.25, 0.625], ["F", "16f", 0.1656, 0.0325, 0.7944]], "relaxed_in": "PBE", "starting_structure": "a measured one from the Crystallography Open Database"}, "notes_on_the_results": {"notes": ["Optical vibrations at Γ in cm⁻¹, each with the element that has the largest share of its kinetic energy: 142 (×2, 88% F), 146 (100% F), 150 (×2, 64% F), 170 (55% F), 187 (×2, 57% Y), 197 (83% F), 227 (100% F), 232 (44% F), 233 (51% Y), 236 (100% F), 269 (×2, 81% F), 300 (×2, 98% F), 304 (72% F), 307 (×2, 78% F), 325 (67% Li), 339 (100% F), 346 (96% F), 354 (×2, 63% F), 358 (92% F), 404 (×2, 90% Li), 406 (59% Li), 411 (100% F), 428 (×2, 63% Li), 429 (100% F). In a polar crystal these are the transverse frequencies.", "Each element's frequency in cm⁻¹, if one of its atoms moved in every primitive cell, all in step, with the other atoms held, as a root mean square over sites and directions: Li 369, Y 200 and F 284. The root mean square of all the frequencies at Γ, with the three acoustic ones as zero, is 288 cm⁻¹."]}, "run_times": {"this_calculation": ["Our DFT code, PBE DFPT Γ-point phonons with their ground state (12 atoms, 75 k-points): 50 s on 16 vCPUs (Intel Xeon)."]}}